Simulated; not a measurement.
{"formula": "SrCuSF", "space_group": "P4/nmm", "property": "dielectric response", "method": {"name": "r²SCAN perturbation theory, at 0 K", "program": "dft", "known_error": "In our tests against measurements, in r²SCAN, electronic permittivities under 5, in transition metals' compounds, were typically 10% off (4 crystals), and static ones under 20 were 4% off (85, mostly measured at room temperature)."}, "notes": ["Our six compounds of Cu had electronic permittivities 15 to 38% too high.", "The indices and the reflectance, at normal incidence, hold well below the gap and above the vibrations, and the polarisability is by Clausius and Mossotti's relation. A single permittivity is a mean over directions, and the single index and the reflectance follow from the mean electronic permittivity. The principal indices are listed lowest first, and the birefringence is their spread.", "Tensors have x along a and y in the plane of a and b, and a Born tensor is that of the atom at its site's listed position, with a row for each direction of the field.", "The listed frequencies are harmonic, at Γ and transverse, with each degenerate set given once. Stability away from Γ wasn't calculated.", "The remaining notes are on the crystal's structure and ground state.", "r²SCAN puts Cu's and Ag's filled d levels too high, so such a compound's gap is typically 0.6 to 1.1 eV too narrow, and can close."], "structure": {"origin_choice": 2, "cell": {"a": 3.935, "c": 8.663}, "sites": [["Sr", "2c", 0.25, 0.25, 0.3308], ["Cu", "2a", 0.75, 0.25, 0], ["S", "2c", 0.25, 0.25, 0.8396], ["F", "2b", 0.75, 0.25, 0.5]], "relaxed_in": "r²SCAN", "starting_structure": "a calculated one from the Materials Project"}, "values": {"static_permittivity": 12.5, "electronic_permittivity": 4.9, "ionic_permittivity": 7.64, "refractive_index": 2.21, "principal_refractive_indices": [1.981, 2.32, 2.32], "birefringence": 0.339, "reflectance_below_the_gap": 0.142, "electronic_polarisability_Å3_per_formula_unit": 9.05, "static_permittivity_tensor": [[13.3, 0, 0], [0, 13.3, 0], [0, 0, 10.9]], "electronic_permittivity_tensor": [[5.38, 0, 0], [0, 5.38, 0], [0, 0, 3.93]], "born_charges_e": [{"site": "Sr", "mean": 2.78, "tensor": [[2.58, 0, 0], [0, 2.58, 0], [0, 0, 3.18]]}, {"site": "Cu", "mean": 0.75, "tensor": [[0.98, 0, 0], [0, 0.98, 0], [0, 0, 0.29]]}, {"site": "S", "mean": -1.94, "tensor": [[-2.26, 0, 0], [0, -2.26, 0], [0, 0, -1.3]]}, {"site": "F", "mean": -1.59, "tensor": [[-1.3, 0, 0], [0, -1.3, 0], [0, 0, -2.16]]}], "infrared_active_frequencies_cm-1": [69, 114, 155, 169, 242, 322], "permittivity_that_each_adds": [0.09, 0.22, 4.04, 1.61, 1.18, 0.51], "other_optical_frequencies_cm-1": [71, 93, 113, 185, 229, 240, 281, 328], "highest_polar_longitudinal_frequency_cm-1": 400}, "ground_state": {"method": "r²SCAN", "program": "dft", "energy_above_hull_meV_per_atom": 0, "magnetic_order": "none"}, "notes_on_the_results": {"notes": ["Of the 7.64 that the ions add to the mean permittivity, 4.04 comes from the vibration at 155 cm⁻¹ (kinetic energy 84% S), 1.61 from that at 169 cm⁻¹ (71% S and 13% Cu) and 1.18 from that at 242 cm⁻¹ (82% F and 17% Sr). The lowest vibration that adds 0.1 or more is at 114 cm⁻¹ (54% Cu and 38% Sr), and adds 0.22. The polar vibrations' mean frequency, weighted by what each adds and taken over inverse squares, is 168 cm⁻¹. That leaves out those under 114 cm⁻¹, which together add only 0.09.", "The lowest optical vibration's kinetic energy is 63% Cu and 30% Sr, and the highest one's 97% F.", "The structure's symmetry forbids piezoelectricity."]}, "run_times": {"this_property": ["r²SCAN DFPT Γ-point phonons, permittivity and Born charges with their ground state (8 atoms, 100 k-points, 400-point k-mesh for the field's response in a reduced basis): 46 s on 16 vCPUs (AMD EPYC)."]}}